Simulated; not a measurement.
{"formula": "Tl2BiAsTe4", "space_group": "P2/m", "property": "Bader charges", "method": {"name": "r²SCAN+rVV10, with Bader's analysis of the density", "program": "our DFT code", "known_error": "In our tests on over 100 crystals, our DFT code's and VASP's mean charges of an element differed by 0.01 e in the median, and by about 0.3 e at most, in perchlorates, where our DFT code's match a calculation with all the electrons."}, "notes": ["Sites are numbered by element in the order of the structure's list, and are given only where an element's atoms differ by 0.05 e or more.", "A Bader charge is not an oxidation state: in a salt it's usually smaller, and in an alloy it also counts how the atoms share the space.", "Our own script averages the atoms' charges, and gives any maximum of the density on a bond between two like atoms of a non-metal or metalloid to those atoms.", "The values leave out spin–orbit coupling.", "The remaining notes are on the crystal's structure and ground state.", "Without spin–orbit coupling, the gap in r²SCAN+rVV10 of a compound of Pb, Bi or Po can be far wider than the real one, as it is in PbTe and Bi₂Te₃.", "With spin–orbit coupling a gap in r²SCAN+rVV10 is usually too narrow, so it needn't be nearer the real one than the gap without."], "structure": {"cell": {"a": 7.628, "b": 4.381, "c": 8.19, "beta": 107.91}, "sites": [["Tl", "1a", 0, 0, 0], ["Tl", "1e", 0.5, 0.5, 0], ["Bi", "1f", 0, 0.5, 0.5], ["As", "1g", 0.5, 0, 0.5], ["Te", "2m", 0.257, 0, 0.7195], ["Te", "2n", 0.28, 0.5, 0.2911]], "relaxed_in": "r²SCAN+rVV10", "starting_structure": "a calculated one, made by putting other elements into a structure from the Materials Project or the Crystallography Open Database and relaxing it with the learned potential PET-OMat"}, "values": {"mean_charges_e": {"Tl": 0.43, "Bi": 0.79, "As": 0.29, "Te": -0.48}, "charges_of_unlike_sites_e": {"Te1": -0.53, "Te2": -0.44}, "mean_basin_volumes_Å3": {"Tl": 31.4, "Bi": 26.5, "As": 21.4, "Te": 37.5}}, "ground_state": {"method": "r²SCAN+rVV10", "program": "our DFT code", "energy_above_hull_meV_per_atom": 27, "magnetic_order": "none"}, "run_times": {"this_property": ["Our DFT code, r²SCAN+rVV10 single point with Bader charges (8 atoms, 144 k-points): 54 s on 4 vCPUs (Intel Xeon)."]}}